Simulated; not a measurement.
{"material": "amorphous Ti₀.₈La₀.₂O₁.₉ on GaN", "family": "amorphous insulators on GaN and silicon carbide", "design": {"channel": "GaN", "host": "Ti", "guest": "La", "share": 0.2, "nitrogen": 0}, "what": "one cell of amorphous Ti₀.₈La₀.₂O₁.₉", "formula": "La8Ti32O76", "method": "Quenched from the melt with the learned potential PET-MAD, which also gave the vibrations, and relaxed with its cell in r²SCAN (our DFT code). The gap with vibrations is from one snapshot, so its difference from the gap at rest is noisy. A gap is at Γ. It passes over one filled level for every 20 anions, and up to as many empty ones that are spread over fewer than ten atoms. The number of empty levels that are passed over is 1 in r²SCAN, 1 in HSE06, and in dielectric-dependent PBE0 1 at rest and 2 in the snapshot. So those four gaps may not all end on the same level. With 1 empty level passed over in each, and the same filled ones, the gaps would be 3.53, 4.72, 5.26 and 5.11 eV. Our DFT code is version 0.2.0, and VASP is version 6.6.1, in our patched build r10. PET-MAD gives forces in two ways, as the gradient of its energy and by a quicker direct prediction, which needn't agree with it. This cell was quenched with the gradient, and the glasses in the method's own check against measurements with the direct forces. The optical permittivity is from r²SCAN in VASP.", "check_against_measurements": {"summary": "Barriers for holes were compared with 18 photoemission values from three groups, mostly of simple oxides on GaN. A change of insulator within one group's values was 0.63 eV off, against 1.03 eV for predicting no change, but among the metal oxides alone it was hardly better than predicting no change. Barriers for electrons failed the same check (1.6 eV off, no better than no change), and oxynitrides, the interface's own dipole and the other properties are unchecked.", "properties": {"barrier for holes": {"bar": "missed, with an error in a change of 0.63 eV, where 0.5 was allowed and predicting no change gives 1.03", "least_change_taken_as_resolved": "0.65 eV"}}, "failed": {"barrier for electrons": "an error in a change of 1.63 eV, against a bar of 0.50 and 1.60 for predicting no change"}}, "known_limit": "Against 12 measured cases on GaN and SiC, ten of this method's conduction edges were within about 0.8 eV, as often high as low. MgO's was about 3 eV too low, and that of an oxide of Al and Ti 1.5 eV too high. So a change in the barrier for electrons between insulators was no better than predicting none.", "caveats": ["By our own rule, a cell is partly crystallised if its cations' strongest Bragg peak is over half a perfect crystal's. Glassy ones have 0.15 to 0.4 of it, and some lie between.", "The hybrid's gaps of these glasses can miss those of real films by about 2 eV either way. Silica's is 9.9 eV against a measured 8.9 (Afanas'ev and Stesmans, 2000), and MgO's barriers on GaN are 2.3 eV for holes and 0.1 for electrons, against a measured 1.2 and 2.8 (Supardan and colleagues, 2019)."], "quench_ps": 14.1, "partly_crystallised": false, "density_g_cm3": 3.842, "optical_permittivity_zz": 4.416, "gap_ev": {"r2scan": 3.526, "hse06": 4.716, "dielectric_dependent_pbe0": 5.256, "dielectric_dependent_pbe0_with_vibrations": 5.146}, "cations": {"La": {"anions_around": 7.5, "median_bond_angstrom": 2.524}, "Ti": {"anions_around": 5.219, "median_bond_angstrom": 1.905}}, "largest_force_left_ev_angstrom": 0.051, "structure_from_learned_potential": {"lattice_angstrom": [[11.853, 0.0, 0.0], [0.0, 11.853, 0.0], [0.0, 0.0, 11.853]], "sites_fractional": [["O", 0.9049, 0.1281, 0.3278], ["Ti", 0.4954, 0.506, 0.3397], ["O", 0.4655, 0.7294, 0.5897], ["Ti", 0.9635, 0.6573, 0.162], ["Ti", 0.564, 0.245, 0.2994], ["O", 0.2332, 0.3427, 0.4245], ["O", 0.2071, 0.5869, 0.3533], ["Ti", 0.5524, 0.6157, 0.1196], ["La", 0.7763, 0.1682, 0.9523], ["O", 0.025, 0.7986, 0.6446], ["O", 0.7967, 0.5566, 0.4168], ["O", 0.8761, 0.6277, 0.6456], ["O", 0.8873, 0.2836, 0.1043], ["O", 0.481, 0.1089, 0.8961], ["Ti", 0.9949, 0.3995, 0.1118], ["O", 0.7469, 0.2711, 0.5531], ["O", 0.997, 0.5232, 0.2482], ["Ti", 0.9581, 0.5227, 0.3989], ["O", 0.5026, 0.4996, 0.0312], ["O", 0.0343, 0.9543, 0.491], ["O", 0.2445, 0.4068, 0.1112], ["Ti", 0.2286, 0.4954, 0.471], ["O", 0.4469, 0.3682, 0.2629], ["Ti", 0.6696, 0.8237, 0.7552], ["O", 0.8599, 0.4936, 0.0885], ["O", 0.4903, 0.3849, 0.8046], ["Ti", 0.7675, 0.5461, 0.7168], ["La", 0.8511, 0.8375, 0.5369], ["O", 0.3676, 0.2835, 0.9945], ["Ti", 0.573, 0.7767, 0.4792], ["O", 0.0376, 0.8256, 0.8933], ["La", 0.1654, 0.7767, 0.397], ["Ti", 0.0581, 0.6779, 0.9251], ["O", 0.4267, 0.7279, 0.0737], ["O", 0.177, 0.6087, 0.5781], ["Ti", 0.581, 0.4175, 0.9251], ["O", 0.0401, 0.3135, 0.238], ["O", 0.6037, 0.3828, 0.4019], ["O", 0.8622, 0.3678, 0.3764], ["O", 0.6773, 0.6535, 0.025], ["Ti", 0.4198, 0.2366, 0.8159], ["O", 0.0657, 0.5784, 0.0535], ["Ti", 0.0303, 0.6538, 0.6269], ["O", 0.2346, 0.8412, 0.5976], ["Ti", 0.342, 0.8073, 0.9753], ["O", 0.8221, 0.0305, 0.5223], ["Ti", 0.4864, 0.9581, 0.8344], ["Ti", 0.2318, 0.3584, 0.9465], ["O", 0.2975, 0.7941, 0.2538], ["O", 0.1078, 0.1562, 0.4225], ["O", 0.2905, 0.4337, 0.6334], ["O", 0.6338, 0.5386, 0.2327], ["Ti", 0.7144, 0.6525, 0.3178], ["Ti", 0.953, 0.0949, 0.4721], ["O", 0.6511, 0.8565, 0.5947], ["O", 0.4205, 0.943, 0.6933], ["O", 0.4761, 0.9551, 0.1824], ["O", 0.9252, 0.2551, 0.8317], ["O", 0.7423, 0.1685, 0.7488], ["Ti", 0.849, 0.2501, 0.6816], ["O", 0.2615, 0.2029, 0.2204], ["O", 0.5985, 0.7539, 0.209], ["O", 0.0952, 0.4083, 0.738], ["O", 0.9696, 0.1976, 0.5928], ["O", 0.3392, 0.6344, 0.7286], ["O", 0.6425, 0.0356, 0.0507], ["O", 0.4299, 0.5984, 0.2388], ["O", 0.0652, 0.3654, 0.9732], ["O", 0.2599, 0.49, 0.8865], ["Ti", 0.1165, 0.9522, 0.6298], ["Ti", 0.4967, 0.0611, 0.0689], ["Ti", 0.2266, 0.5347, 0.7343], ["O", 0.6026, 0.8405, 0.8973], ["O", 0.5783, 0.6243, 0.4272], ["O", 0.5486, 0.152, 0.4083], ["O", 0.6812, 0.4827, 0.6059], ["O", 0.0554, 0.4527, 0.4863], ["O", 0.0688, 0.7433, 0.2188], ["La", 0.1734, 0.2555, 0.6169], ["Ti", 0.8604, 0.2569, 0.2639], ["Ti", 0.9773, 0.4007, 0.8263], ["Ti", 0.9337, 0.9182, 0.8361], ["O", 0.4791, 0.854, 0.3925], ["O", 0.8554, 0.9796, 0.9509], ["O", 0.9215, 0.5488, 0.8674], ["O", 0.6299, 0.2915, 0.9783], ["O", 0.3891, 0.9539, 0.9879], ["O", 0.9932, 0.6714, 0.4583], ["O", 0.263, 0.2623, 0.8151], ["O", 0.0133, 0.0043, 0.7402], ["O", 0.4854, 0.1846, 0.163], ["O", 0.8204, 0.8425, 0.7553], ["O", 0.6617, 0.6652, 0.7361], ["Ti", 0.8081, 0.5766, 0.9782], ["La", 0.4828, 0.5287, 0.6342], ["La", 0.2458, 0.6111, 0.1511], ["Ti", 0.4495, 0.8208, 0.2415], ["O", 0.7103, 0.2359, 0.2493], ["O", 0.7131, 0.4899, 0.8703], ["O", 0.619, 0.9844, 0.7599], ["O", 0.8273, 0.7054, 0.2248], ["O", 0.2039, 0.0679, 0.6309], ["O", 0.4552, 0.1942, 0.6804], ["O", 0.899, 0.7095, 0.012], ["Ti", 0.1577, 0.2535, 0.3233], ["La", 0.6172, 0.0997, 0.5946], ["O", 0.7162, 0.7858, 0.4032], ["O", 0.2069, 0.7294, 0.9826], ["La", 0.7198, 0.8458, 0.0629], ["Ti", 0.3603, 0.7991, 0.6758], ["Ti", 0.357, 0.2993, 0.1509], ["Ti", 0.7338, 0.4019, 0.4741], ["O", 0.8624, 0.4074, 0.7044], ["O", 0.0995, 0.6321, 0.7796], ["O", 0.3928, 0.509, 0.4561], ["O", 0.395, 0.8033, 0.8353]]}, "structure_after_r2scan": {"lattice_angstrom": [[11.853, 0.028, -0.03], [0.028, 12.003, -0.15], [-0.03, -0.15, 11.726]], "sites_fractional": [["O", 0.9084, 0.1226, 0.3222], ["Ti", 0.4985, 0.5065, 0.3375], ["O", 0.4648, 0.7284, 0.5884], ["Ti", 0.9652, 0.6543, 0.1605], ["Ti", 0.5637, 0.2473, 0.2989], ["O", 0.2352, 0.3423, 0.4186], ["O", 0.2086, 0.5822, 0.35], ["Ti", 0.5528, 0.619, 0.12], ["La", 0.7655, 0.1647, 0.9472], ["O", 0.0287, 0.7955, 0.6393], ["O", 0.7985, 0.5487, 0.4142], ["O", 0.8752, 0.6278, 0.6402], ["O", 0.8823, 0.2805, 0.1029], ["O", 0.4753, 0.1091, 0.9016], ["Ti", 0.9885, 0.3924, 0.1111], ["O", 0.741, 0.2672, 0.5509], ["O", 0.9964, 0.5179, 0.2418], ["Ti", 0.9601, 0.5166, 0.3963], ["O", 0.502, 0.5074, 0.0251], ["O", 0.0355, 0.9552, 0.4911], ["O", 0.2429, 0.4082, 0.1122], ["Ti", 0.2314, 0.4937, 0.4683], ["O", 0.4481, 0.3696, 0.26], ["Ti", 0.6705, 0.8216, 0.7625], ["O", 0.8622, 0.4924, 0.0777], ["O", 0.4866, 0.3864, 0.7993], ["Ti", 0.7719, 0.548, 0.7173], ["La", 0.8536, 0.8436, 0.5453], ["O", 0.3667, 0.2886, 0.9921], ["Ti", 0.5792, 0.7758, 0.4841], ["O", 0.0415, 0.8335, 0.8972], ["La", 0.1644, 0.7702, 0.4036], ["Ti", 0.0654, 0.6875, 0.9268], ["O", 0.4292, 0.732, 0.0779], ["O", 0.1774, 0.6085, 0.5762], ["Ti", 0.5786, 0.4205, 0.9204], ["O", 0.0376, 0.3088, 0.238], ["O", 0.6056, 0.3851, 0.3989], ["O", 0.8644, 0.3605, 0.3788], ["O", 0.6782, 0.6579, 0.0264], ["Ti", 0.4208, 0.2377, 0.8181], ["O", 0.0698, 0.5859, 0.0458], ["Ti", 0.0295, 0.6518, 0.6243], ["O", 0.2347, 0.8445, 0.601], ["Ti", 0.349, 0.8079, 0.9751], ["O", 0.8223, 0.0326, 0.5186], ["Ti", 0.4869, 0.9608, 0.8354], ["Ti", 0.2292, 0.3623, 0.9443], ["O", 0.3044, 0.7907, 0.2685], ["O", 0.1103, 0.1583, 0.4242], ["O", 0.2895, 0.4363, 0.6318], ["O", 0.6359, 0.5393, 0.2292], ["Ti", 0.7189, 0.6463, 0.3217], ["Ti", 0.9546, 0.0927, 0.4694], ["O", 0.6529, 0.8583, 0.6012], ["O", 0.4211, 0.9425, 0.6932], ["O", 0.4716, 0.957, 0.1875], ["O", 0.9145, 0.2612, 0.8318], ["O", 0.7396, 0.1639, 0.7436], ["Ti", 0.8458, 0.2476, 0.679], ["O", 0.2594, 0.2021, 0.2135], ["O", 0.5989, 0.7555, 0.2148], ["O", 0.0926, 0.4083, 0.7388], ["O", 0.9684, 0.197, 0.592], ["O", 0.3381, 0.6364, 0.7314], ["O", 0.6389, 0.0337, 0.0537], ["O", 0.4313, 0.5949, 0.2364], ["O", 0.0624, 0.3668, 0.9722], ["O", 0.2581, 0.4928, 0.8885], ["Ti", 0.1146, 0.954, 0.6338], ["Ti", 0.4931, 0.0598, 0.0726], ["Ti", 0.2268, 0.5376, 0.7352], ["O", 0.6074, 0.8418, 0.9047], ["O", 0.5804, 0.6246, 0.4264], ["O", 0.5439, 0.1594, 0.4088], ["O", 0.6803, 0.4825, 0.6059], ["O", 0.0581, 0.4496, 0.4853], ["O", 0.071, 0.7386, 0.2204], ["La", 0.1736, 0.2585, 0.6126], ["Ti", 0.8605, 0.2513, 0.2643], ["Ti", 0.9706, 0.4037, 0.8224], ["Ti", 0.9315, 0.9194, 0.8447], ["O", 0.4936, 0.8624, 0.4], ["O", 0.8533, 0.9827, 0.9604], ["O", 0.9077, 0.5503, 0.8524], ["O", 0.6232, 0.2934, 0.9712], ["O", 0.3866, 0.9538, 0.9888], ["O", 0.9928, 0.6636, 0.4545], ["O", 0.2646, 0.2662, 0.8113], ["O", 0.9995, 0.9993, 0.7371], ["O", 0.4837, 0.1865, 0.1624], ["O", 0.8224, 0.8368, 0.7643], ["O", 0.6644, 0.6664, 0.7357], ["Ti", 0.8063, 0.5806, 0.9748], ["La", 0.4844, 0.5299, 0.635], ["La", 0.2485, 0.6131, 0.1488], ["Ti", 0.4531, 0.826, 0.2494], ["O", 0.7101, 0.2301, 0.2492], ["O", 0.7072, 0.4925, 0.8672], ["O", 0.6207, 0.985, 0.7686], ["O", 0.8282, 0.6996, 0.2252], ["O", 0.196, 0.0712, 0.6423], ["O", 0.4588, 0.1877, 0.6835], ["O", 0.9011, 0.71, 0.0112], ["Ti", 0.1572, 0.2509, 0.3202], ["La", 0.615, 0.093, 0.5918], ["O", 0.7242, 0.7784, 0.4118], ["O", 0.2122, 0.7352, 0.9812], ["La", 0.7223, 0.8485, 0.0719], ["Ti", 0.3617, 0.7993, 0.6764], ["Ti", 0.3545, 0.3009, 0.1495], ["Ti", 0.7346, 0.3978, 0.4769], ["O", 0.8614, 0.4051, 0.6946], ["O", 0.0969, 0.6325, 0.7801], ["O", 0.3948, 0.5095, 0.4553], ["O", 0.4064, 0.8033, 0.8346]]}, "run_times": ["r²SCAN and HSE06 on the channel's crystal in our DFT code (4 atoms): 11 s on 16 vCPUs (Intel Xeon).", "melt and quench of the insulator on the channel with PET-MAD, 10 runs (293 atoms): 932 to 1,775 s each on 16 vCPUs (AMD EPYC).", "r²SCAN relaxation of the stack in our DFT code, 10 runs (383 atoms): 616 to 1,020 s each on 16 vCPUs (AMD EPYC, Intel Xeon).", "melt, quench and vibrations of the glass with PET-MAD, on its energy's gradient, 6 runs (116 atoms): 4,289 to 5,906 s each on 4 vCPUs (AMD EPYC).", "r²SCAN relaxation of the glass in our DFT code, 6 runs (116 atoms): 348 to 1,208 s each on 16 vCPUs (AMD EPYC, Intel Xeon).", "levels of the glass in our DFT code, once with HSE06 and twice with dielectric-dependent PBE0, 6 runs (116 atoms): 371 to 544 s each on 16 vCPUs (AMD EPYC)."]}